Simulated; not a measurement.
{"formula": "Co2Si(P2O7)2", "space_group": "C2/c", "property": "Bader charges", "method": {"name": "r²SCAN+U (U = 2.3 eV on Co), with Bader's analysis of the density", "program": "our DFT code", "known_error": "In our tests on over 100 crystals, our DFT code's and VASP's mean charges of an element differed by 0.01 e in the median, and by about 0.3 e at most, in perchlorates, where our DFT code's match a calculation with all the electrons."}, "notes": ["Sites are numbered by element in the order of the structure's list, and are given only where an element's atoms differ by 0.05 e or more.", "A Bader charge is not an oxidation state: in a salt it's usually smaller, and in an alloy it also counts how the atoms share the space.", "Our own script averages the atoms' charges, and gives any maximum of the density on a bond between two like atoms of a non-metal or metalloid to those atoms.", "The remaining notes are on the crystal's structure and ground state.", "In our tests on oxides, the gap in r²SCAN with a U missed measured ones by 0.5 eV on average, and was about as often too wide as too narrow.", "r²SCAN+U can choose the wrong magnetic order, or give one to a crystal that really has none."], "values": {"mean_charges_e": {"Co": 1.51, "Si": 3.38, "P": 3.9, "O": -1.57}, "charges_of_unlike_sites_e": {"O1": -1.63, "O2": -1.65, "O3": -1.6, "O4": -1.52, "O5": -1.53, "O6": -1.53, "O7": -1.53}, "mean_basin_volumes_Å3": {"Co": 9.5, "Si": 2.7, "P": 2.8, "O": 15.4}}, "structure": {"cell": {"a": 16.95, "b": 4.956, "c": 12.269, "beta": 103.25}, "sites": [["Co", "8f", 0.2466, 0.1489, 0.1305], ["Si", "4e", 0, 0.8418, 0.25], ["P", "8f", 0.1249, 0.3658, 0.6339], ["P", "8f", 0.1359, 0.1682, 0.414], ["O", "8f", 0.0445, 0.3488, 0.6762], ["O", "8f", 0.0644, 0.0321, 0.33], ["O", "8f", 0.094, 0.2194, 0.516], ["O", "8f", 0.1426, 0.3449, 0.1179], ["O", "8f", 0.1538, 0.4311, 0.3663], ["O", "8f", 0.1924, 0.1962, 0.7039], ["O", "8f", 0.2048, 0.0269, 0.953]], "relaxed_in": "r²SCAN+U (U = 2.3 eV on Co)", "starting_structure": "a measured one from the Crystallography Open Database"}, "ground_state": {"method": "r²SCAN+U", "program": "our DFT code", "energy_above_hull_meV_per_atom": 0, "magnetic_order": "antiferromagnetic"}, "run_times": {"this_property": ["Our DFT code, r²SCAN+U single point with Bader charges (42 atoms, 96 k-points, spin-polarised): 2.6 min on 16 vCPUs (AMD EPYC)."]}}